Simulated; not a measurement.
{"step": "SiHBr2* → SiBr2* + H*", "face": "tetragonal MoSi₂(112)", "about": "Part of a network of reactions for the thermal atomic layer deposition of MoSi2 on itself. The slab was cut from the crystal at rev-vdW-DF2's lattice (a = 3.215, c = 7.867 Å), and is 8.3 Å thick, with its lowest 57% of atoms held and Si outermost. In rev-vdW-DF2 it had the lowest surface energy of 19 endings of 9 low-index faces that aren't polar, each in its smallest cell, at chemical potentials midway between those of the film's equilibria with its two neighbouring solids. In rev-vdW-DF2's tests of this slab with Cl, CO and an adatom, a finer k-mesh than the energies' moved an energy of adsorption by up to 0.02 eV (1.8%), a wider cell (where the site was the same) by 0.03 eV (2.3%), and more held layers by 0.09 eV (7.4%), where the percentages are of those energies' mean size. Its outer atoms shift off their symmetric places, in patterns that lie within 0.02 eV a cell of one another. The film is taken to be this form of the crystal, though it may grow in another, or be amorphous.", "method": "Plane-wave PAW DFT in our DFT code. rev-vdW-DF2 made the structures and vibrations, from starts that learned potentials proposed, and r²SCAN+rVV10, optB88-vdW and RPBE are single points on those structures. optB88-vdW is close kin to rev-vdW-DF2, so their agreement shows little, and RPBE has no dispersion, so it binds large fragments too weakly. A star marks what is adsorbed. Each fragment is alone in its cell on a clean face, where a film that grows is crowded and rough. Energies are electronic, with no zero-point energy unless they say so. The slab is Mo24Si60, with its lowest 48 atoms held, in a cell of 1.24 nm² by 25 Å, with a dipole correction. Its k-mesh is 2×2 shifted for structures and 3×3 for energies, which are extrapolated from a Gaussian smearing of 0.2 eV. Each energy had a search for lower electronic states. rev-vdW-DF2's also tested for a magnet, and the other methods have spin only where it found one. Wavenumbers are with the slab held still, so by the reduced mass the stretch of a bond to one of its atoms is too low, by up to about half where that atom is much the lighter. Reactants and products are each at their lowest found, and apart, from runs that aren't among those timed here. Atoms count as bonded within 1.22 times the sum of their covalent radii plus 0.1 Å, and hollows of different stacking aren't told apart.", "search": "The learned potential PET-MAD began 18 scans and 40 guesses with the bonds half made, and refined the lowest, which it also tried at 24 other places. Another learned potential climbed from 32 copies of the lowest tops. DFT tried 3 of the lowest paths, and a lower one may exist. Moves between sites and conformers are taken to be faster than the step. One calculator jumped between all these structures, which is the likely cause of any warning on its trajectory's energy.", "known_errors": ["Against 15 barriers of small molecules on Ru, Rh, Ir and NiAl, derived from measurements (three are those of functionals that match molecular beams, one of them RPBE), the mean absolute error was 0.41 eV (46% of the mean size) in rev-vdW-DF2, 0.50 (55%) in r²SCAN+rVV10, 0.35 (39%) in optB88-vdW and 0.16 (18%) in RPBE. On average rev-vdW-DF2 put the 7 from the gas 0.56 eV (77%) too low, the 5 splittings on the surface 0.29 eV (31%) too low and the 3 recombinations 0.28 eV (22%) too high. In rev-vdW-DF2, 29 differences between them of over 0.2 eV (0.87 on average) were 58% off, and 86% had the right sign. So rev-vdW-DF2 missed our pass mark (0.2 eV and 25%, with differences under 50% off and 85% right in sign). RPBE met it. Trends between faces are barely tested. No measured case had a halogen, a precursor or a large ligand, or was on Mo or a silicide.", "A random 162 steps were searched again on PET-MAD alone, about three times as hard and from another seed. In rev-vdW-DF2 its top was over 0.1 eV lower (about 14% of a typical barrier) in 24, and that much higher in 11. Only 10 of the lower ones were converged saddles that lead to the products, and those were at most 0.5 eV lower.", "As a test of the program alone, VASP made r²SCAN+rVV10 single points on the same structures for 1099 steps of smaller fragments without spin. Its barriers differed from our DFT code's by a mean 0.004 eV (0.6% of their mean size), and by at most 0.03."], "outcome": "The top is a saddle that was converged on DFT's forces, with a negative curvature along its mode. DFT relaxations from its two sides gave the structures before and after it. Those could stop at 0.05 eV/Å, so either may be a shelf and no true minimum.", "top_above_the_reactants_eV": {"rev-vdW-DF2": 0.56, "r²SCAN+rVV10": 0.68, "optB88-vdW": 0.63, "RPBE": 0.61, "range": "0.12 eV, 19% of their mean size (0.12 eV without RPBE)"}, "reaction_energy_eV": {"rev-vdW-DF2": -0.29, "r²SCAN+rVV10": -0.34, "optB88-vdW": -0.22, "RPBE": -0.12, "range": "0.22 eV, 91% of their mean size (0.12 eV without RPBE)", "signs": "agree"}, "rates": {"about": "By transition-state theory, at kT/h over the highest in free energy of the top and the two sides, with no tunnelling, diffusion or count of equivalent paths. Where two fragments meet, a constant is per site, and is to be multiplied by both coverages. The adsorbate's atoms vibrate harmonically on a rigid slab, with imaginary modes and those under 50 cm⁻¹ raised to that, which understates the entropy of what is loosely bound.", "°C": [200, 300, 400], "forward": {"rev-vdW-DF2_zero_point_change_to_the_top_eV": -0.06, "rev-vdW-DF2_prefactor_over_the_top_at_300_°C_per_s": "1.7e+12", "log10_rate_constant_per_s": {"rev-vdW-DF2": [6.8, 7.8, 8.5], "r²SCAN+rVV10": [5.6, 6.7, 7.6], "optB88-vdW": [6.1, 7.2, 7.9], "RPBE": [6.4, 7.4, 8.1], "range": [1.2, 1.1, 0.9], "range_without_RPBE": [1.2, 1.1, 0.9]}}, "backward": {"rev-vdW-DF2_zero_point_change_to_the_top_eV": -0.04, "rev-vdW-DF2_prefactor_over_the_top_at_300_°C_per_s": "2.4e+12", "log10_rate_constant_per_s": {"rev-vdW-DF2": [3.7, 5.2, 6.3], "r²SCAN+rVV10": [1.9, 3.7, 5.0], "optB88-vdW": [3.7, 5.2, 6.3], "RPBE": [5.0, 6.3, 7.2], "range": [3.1, 2.6, 2.2], "range_without_RPBE": [1.8, 1.5, 1.3]}}}, "in_rev-vdW-DF2": {"apart": {"SiHBr2*": "Si to 1 Si", "SiBr2*": "Si to 1 Mo and 1 Si", "H*": "H to 1 Si"}, "along_the_path": {"before": {"eV_against_the_top_on_the_structures_mesh": -0.54, "parting_Si2–H3_Å": 1.49, "bonded": "Si to 1 Si"}, "top": {"eV_against_the_top_on_the_structures_mesh": 0.0, "parting_Si2–H3_Å": 1.64, "bonded": "Si to 2 Si; H to 1 Si"}, "after": {"eV_against_the_top_on_the_structures_mesh": -0.68, "parting_Si2–H3_Å": 3.4, "bonded": "Si to 2 Si; H to 1 Si"}}, "at_the_top": {"bonds_to_the_slab_Å": {"Si2–Si(s)": [2.39, 2.75], "H3–Si(s)": [1.88]}, "own_bonds_Å": {"Br1–Si2": 2.25, "Si2–H3": 1.64, "Si2–Br4": 2.28}, "bader_charge_e": -0.35, "bader_charges_e": {"Br1": -0.63, "Si2": 1.47, "H3": -0.55, "Br4": -0.63}, "work_function_eV": {"clean": 4.58, "with_it": 4.97}, "largest_move_of_a_slab_atom_Å": 0.44, "wavenumbers_cm-1": "35i 20 43 59 78 110 231 363 415 742 880 1038", "structure_Å": "Br1 0.00 0.00 3.23; Si2 1.18 1.31 1.83; H3 0.06 2.47 1.55; Br4 2.57 2.71 2.97; Si(s) -0.03 0.62 -0.53; Si(s) 2.40 0.09 0.18; Si(s) -0.78 3.25 0.06"}}, "run_times": ["a search for a fragment's poses with the learned potential PET-MAD (88 atoms): 452 s on 16 vCPUs (AMD EPYC).", "a search for a step's saddles with the learned potential PET-MAD (88 atoms): 1,177 s on 16 vCPUs (AMD EPYC).", "rev-vdW-DF2 search for a saddle and its ends in our DFT code, with the learned potential PET-MAD choosing the steps (88 atoms): 641 s on 16 vCPUs (AMD EPYC).", "rev-vdW-DF2 relaxation of a slab in our DFT code (84 atoms): 23 s on 16 vCPUs (AMD EPYC).", "rev-vdW-DF2 single point on a slab in our DFT code, with a search for lower electronic states, 3 runs (84 to 88 atoms): 16 to 234 s each on 16 vCPUs (AMD EPYC).", "r²SCAN+rVV10 single point on a slab in our DFT code, with a search for lower electronic states, 2 runs (84 to 88 atoms): 92 to 149 s each on 16 vCPUs (AMD EPYC).", "optB88-vdW single point on a slab in our DFT code, with a search for lower electronic states, 2 runs (84 to 88 atoms): 29 to 52 s each on 16 vCPUs (AMD EPYC).", "RPBE single point on a slab in our DFT code, with a search for lower electronic states, 2 runs (84 to 88 atoms): 41 s each on 16 vCPUs (AMD EPYC).", "searches for saddles and their ends with a learned potential, and not DFT (88 atoms): 28 s on one shared H100.", "rev-vdW-DF2 force constants of an adsorbate by finite differences in our DFT code (88 atoms): 346 s on 16 vCPUs (AMD EPYC)."]}